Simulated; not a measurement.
{"formula": "Y3RuGe3", "space_group": "C2/m", "property": "relaxed structure and formation energy", "method": {"name": "r²SCAN", "program": "dft", "known_error": "On alloys and other crystals with few anions or none in our tests, it missed measured formation enthalpies by 0.05 eV per atom and volumes by 1.5% on average. Its competing phases and elements may have used any of our builds. Put on one zero, their energies agreed within 0.13 meV per atom in nine of ten, but about one magnetic run in fifty ended in another state."}, "notes": ["A learned potential took the relaxation's first steps, and DFT finished it. No distortion of lower symmetry was looked for, except any that an order of spins or orbitals brings, so the crystal may be unstable against one.", "The hull is built from a list of measured and predicted phases of these elements, in the same method. Most of those were relaxed by a learned potential and then loosely by DFT, which in a few left the potential's cell as it was.", "In our tests the cohesive energies of 22 transition metals missed by 0.4 eV per atom on average, and a compound carries its elements' errors in proportion.", "The states at the Fermi level are averaged over about 0.1 eV.", "A label such as Y1 counts that element's sites, in the structure's order.", "The formation energy is relative to hcp Y (ferromagnetic in r²SCAN, unlike the real metal; the moments lower that metal by about 40 meV per Y atom), hcp Ru and diamond Ge.", "Our list of phases has no other structure of this formula, so none was compared."], "values": {"formation_energy_eV_per_atom": -0.909, "energy_above_hull_meV_per_atom": 0, "cohesive_energy_eV_per_atom": 5.24, "band_gap_eV": 0.0, "states_at_fermi_level_per_eV_per_atom": 0.42, "unenhanced_sommerfeld_coefficient_mJ_per_K2_per_mol_of_atoms": 0.99, "density_g_per_cm3": 6.54, "volume_Å3_per_atom": 21.25, "magnetic_order": "none", "dimensions_of_bonding": 3, "is_polar": false, "nearest_neighbours_Å": {"Ru–Ge": 2.43, "Ge–Ge": 2.7, "Y–Ge": 2.93}, "neighbours": {"Y1": "7 Ge at 2.93 to 3.42 Å, 4 Ru (1 at 3.07, 2 at 3.12 and 1 at 3.19 Å) and 4 Y (1 at 3.59, 1 at 3.63 and 2 at 3.68 Å)", "Y2": "7 Ge at 2.96 to 3.23 Å and 7 Y at 3.53 to 3.87 Å", "Y3": "6 Ge at 2.93 to 3.21 Å, 2 Ru at 3.31 Å and 6 Y at 3.53 to 3.77 Å", "Ru": "4 Ge (2 at 2.43, 1 at 2.49 and 1 at 2.61 Å), 6 Y at 3.07 to 3.31 Å and 2 Ru at 3.19 Å", "Ge1": "3 Ru (2 at 2.43 and 1 at 2.49 Å), 1 Ge at 2.78 Å and 5 Y (1 at 2.93, 2 at 3.07 and 2 at 3.16 Å) [1 more Y at 3.42 Å]", "Ge2": "2 Ge at 2.70 and 2.73 Å and 7 Y at 2.96 to 3.23 Å", "Ge3": "1 Ru at 2.61 Å, 1 Ge at 2.70 Å and 7 Y at 2.93 to 3.21 Å"}, "lowest_mixture_of_other_formulas": [{"formula": "Y2RuGe2", "space_group": "C2/m", "share_of_atoms": 0.714, "formation_energy_eV_per_atom": -0.878, "structure_is_from": "the Materials Project"}, {"formula": "YGe", "space_group": "Cmcm", "share_of_atoms": 0.286, "formation_energy_eV_per_atom": -0.977, "structure_is_from": "the Materials Project"}], "energy_above_that_mixture_meV_per_atom": -3}, "structure": {"cell": {"a": 10.764, "b": 4.265, "c": 13.853, "beta": 110.67}, "sites": [["Y", "4i", 0.0234, 0, 0.3779], ["Y", "4i", 0.0992, 0, 0.9202], ["Y", "4i", 0.2427, 0, 0.2297], ["Ru", "4i", 0.2538, 0, 0.5865], ["Ge", "4i", 0.3621, 0, 0.455], ["Ge", "4i", 0.3765, 0, 0.9253], ["Ge", "4i", 0.4547, 0, 0.7604]], "relaxed_in": "r²SCAN", "before_relaxation": {"source": "a calculated one from the Alexandria database", "space_group": "C2/m", "cell": {"a": 10.801, "b": 4.285, "c": 13.898, "beta": 110.62}, "sites": [["Y", "4i", 0.0227, 0, 0.3773], ["Y", "4i", 0.0996, 0, 0.9202], ["Y", "4i", 0.2424, 0, 0.2294], ["Ru", "4i", 0.2545, 0, 0.5872], ["Ge", "4i", 0.3632, 0, 0.4547], ["Ge", "4i", 0.3771, 0, 0.9257], ["Ge", "4i", 0.4555, 0, 0.7609]]}}, "notes_on_the_results": {"notes": ["The relaxed crystal is itself among the listed phases, one from Alexandria.", "No lower state came from starting with parallel spins."]}, "run_times": {"relaxation_and_ground_state": ["The learned potential PET-MAD, first guess at the structure, which DFT may not use (14 atoms): 11 s on 4 vCPUs (Intel Xeon).", "r²SCAN single point, 2 runs (14 atoms): 18 s (120 k-points, light settings) and 31 s (36 k-points, spin-polarised) on 4 vCPUs (AMD EPYC).", "r²SCAN single point, 3 runs (14 atoms): from 14 s (120 k-points, spin-polarised, light settings) to 16 s (288 k-points) on 16 vCPUs (AMD EPYC), summing to 45 s.", "r²SCAN relaxation (14 atoms, 144 k-points, 6 steps): 19 s on 16 vCPUs (AMD EPYC).", "r²SCAN single point with band energies (14 atoms, 144 k-points, bands at 236 k-points): 26 s on 16 vCPUs (AMD EPYC).", "Together these used 28 vCPU-minutes."]}}